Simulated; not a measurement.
{"formula": "CH4FMgNa3O7P2", "space_group": "P2_1/m", "property": "orbital make-up of the electronic states", "method": {"name": "r²SCAN+rVV10, with Löwdin's projections of the states", "program": "our DFT code", "known_error": "In our tests on 61 crystals, our DFT code and VASP agreed within 0.05 eV on a centre and 1 point on a share nine times in ten, but another choice of orbitals often changes a share by 10 to 60% of itself, and typically moves a centre by 0.1 eV, or by 0.3 for an early metal's d and 0.7 for a metal's p."}, "notes": ["Our DFT code projects the states on free atoms' orbitals, made orthogonal by Löwdin's method, and our own script averages over energy, so counts and shares are approximate.", "A shell's centre is the mean energy of the middle 80% of its filled states, over all its element's atoms, and its marks are the means around their 10% and 90% points. Its count includes its share of the bonds, so a formally empty shell has one too.", "What a shell has below the lowest energy that is counted, as in the 2s bands of N, O and F, is left out, so its count can be short.", "Energies are from the valence-band top, and states are counted down to −12 eV. A shell may have gaps between its marks, so its centre is a mean and needn't be a level. Weight in a distant band can pull a mark far out, and the centre too.", "The shares of the highest filled and the lowest empty state are means over any states that are degenerate with them. Those within 0.3 eV can differ, since a flatter band nearby can outweigh that state.", "The remaining notes are on the crystal's structure and ground state.", "The gap in r²SCAN+rVV10 is typically 20 to 30% too narrow, by our tests."], "caution": "Some of these results are doubtful; see the notes after them.", "values": {"filled_shells": {"H 1s": {"electrons_per_atom": 0.5, "centre_eV": -5.24, "lower_mark_eV": -7.5, "upper_mark_eV": -2.2}, "C 2p": {"electrons_per_atom": 3.6, "centre_eV": -3.79, "lower_mark_eV": -6.6, "upper_mark_eV": -0.5}, "P 3p": {"electrons_per_atom": 1.2, "centre_eV": -4.49, "lower_mark_eV": -5.7, "upper_mark_eV": -2.6}, "O 2p": {"electrons_per_atom": 5.1, "centre_eV": -2.27, "lower_mark_eV": -5.7, "upper_mark_eV": -0.4}, "F 2p": {"electrons_per_atom": 5.8, "centre_eV": -2.76, "lower_mark_eV": -3.9, "upper_mark_eV": -1.7}}, "shares_within_0.3_eV_of_the_valence_band_top_percent": {"O 2p": 88, "C 2p": 8, "the rest": 3}, "shares_within_0.3_eV_of_the_conduction_band_bottom_percent": {"H 1s": 10, "O 2p": 2, "C 2p": 1, "the rest": 86}, "shares_of_the_highest_filled_state_percent": {"O 2p": 98, "the rest": 1}, "shares_of_the_lowest_empty_state_percent": {"H 1s": 10, "C 2p": 1, "O 2p": 1, "the rest": 89}}, "structure": {"cell": {"a": 7.908, "b": 7.092, "c": 8.043, "beta": 118.43}, "sites": [["Na", "2e", 0.3861, 0.25, 0.2584], ["Na", "4f", 0.2017, 0.012, 0.48], ["Mg", "2a", 0, 0, 0], ["H", "4f", 0.1179, 0.1415, 0.7262], ["H", "4f", 0.4789, 0.1264, 0.9246], ["C", "2e", 0.5674, 0.25, 0.9382], ["P", "2e", 0.6224, 0.25, 0.7438], ["P", "2e", 0.774, 0.25, 0.1728], ["O", "2e", 0.0965, 0.25, 0.6419], ["O", "2e", 0.4344, 0.25, 0.5595], ["O", "2e", 0.6935, 0.25, 0.3114], ["O", "4f", 0.1055, 0.5735, 0.8091], ["O", "4f", 0.2602, 0.5702, 0.2328], ["F", "2e", 0.1025, 0.25, 0.013]], "relaxed_in": "r²SCAN+rVV10", "starting_structure": "a measured one from the Crystallography Open Database"}, "ground_state": {"method": "r²SCAN+rVV10", "program": "our DFT code", "energy_above_hull_meV_per_atom": 49, "magnetic_order": "none"}, "notes_on_the_results": {"notes": ["The rest of the states lies in shells that aren't named, such as most elements' outer s, or in no orbital, as between the atoms. At the conduction-band bottom it is so large that the named shells are a poor description. Most metals' empty p shells aren't projected on, so their neighbours' counts and shares take in part of that weight."]}, "run_times": {"this_property": ["Our DFT code, r²SCAN+rVV10 single point with density of states (38 atoms, 4×4×4 k-mesh, 8×8×8 k-mesh for the density of states): 89 s on 16 vCPUs (AMD EPYC)."]}}